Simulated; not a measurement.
{"formula": "HoPt3", "space_group": "Pm-3m", "property": "relaxed structure and ground state", "method": {"name": "SCAN", "program": "VASP 6.6.1", "in_general": "The crystal is relaxed with density functional theory in VASP, a plane-wave PAW code, using SCAN, a meta-GGA functional, with spin. DFT starts from a learned potential's guess (PET-MAD or PET-OMat) where that lies near the starting structure, and from the starting structure too where the guess goes far. A few collinear magnetic orders are tried wherever a moment survives, and the relaxation keeps the starting symmetry unless such an order lowers it. All this is at 0 K, for perfectly ordered crystals, without zero-point energy, spin–orbit coupling, a Hubbard U or long-range dispersion forces. VASP gives the energies, forces and stresses, and our own optimiser moves the atoms and the cell, with the stress corrected for the finite cutoff.", "caveats": ["Holding 4f in the core can leave false steps in formation energy against La and Lu, which keep it in the valence. We haven't measured them in SCAN. A frozen 4f shell overstates the lanthanides' contraction. In our r²SCAN tests against measured cells, insulators' volumes were typically 2% too large with Pr or Nd and 1 to 2% too small with Dy to Tm, against 0.5% too large with Y, La or Lu.", "Our PAW files hold the 4f electrons of Ho in the core, as those of a trivalent ion, so its 4f moments and levels are left out unless a method treats that shell by name."]}, "notes": ["Ho is calculated as trivalent, with its 4f electrons held in the core, so their moment and levels are left out.", "Holding 4f in the core can leave false steps in formation energy against La and Lu, which keep it in the valence. We haven't measured them in SCAN. A frozen 4f shell overstates the lanthanides' contraction. In our r²SCAN tests against measured cells, insulators' volumes were typically 2% too large with Pr or Nd and 1 to 2% too small with Dy to Tm, against 0.5% too large with Y, La or Lu."], "structure": {"cell": {"a": 4.041}, "sites": [["Ho", "1a", 0, 0, 0], ["Pt", "3c", 0, 0.5, 0.5]], "relaxed_in": "SCAN", "starting_structure": "a measured one from the Crystallography Open Database", "before_relaxation": {"space_group": "Pm-3m", "cell": {"a": 4.058}, "sites": [["Ho", "1a", 0, 0, 0], ["Pt", "3c", 0, 0.5, 0.5]]}}, "values": {"volume_Å3_per_atom": 16.5, "density_g_per_cm3": 18.88, "formation_energy_eV_per_atom": -1.186, "band_gap_eV": 0.0, "magnetic_order_without_4f_moments": "none"}, "measured": ["Measured at an unlisted temperature: a = 4.058 Å (Moriarty et al., Acta Crystallographica 19, 285, 1965; COD 2310228). The relaxed volume is 1.2% smaller."], "notes_on_the_results": {"notes": ["Relaxed HoPt₃: space group Pm-3m, 4 atoms in the primitive cell, 16.50 Å³ per atom, 18.88 g/cm³", "Neighbours: Ho has 12 Pt at 2.86 Å [cuboctahedron]. Pt has 4 Ho at 2.86 Å and 8 Pt at 2.86 Å [cuboctahedron].", "Formation energy: −1.186 eV per atom, from hcp Ho (space group P6_3/mmc, with weak ferromagnetic 5d moments in SCAN) and fcc Pt (space group Fm-3m, ferromagnetic in SCAN, unlike the real metal).", "Magnetism: no moments. No lower state came from starting with parallel spins. Ho's 4f moment is left out, since its 4f electrons are held in the core.", "Band gap (SCAN): none, so it is a metal. The density of states at the Fermi level, averaged over about 0.1 eV, is 0.69 per eV per atom."]}, "run_times": {"this_calculation": ["VASP, SCAN single point, 3 runs (4 atoms, light settings): from 19 s (500 k-points) to 76 s (500 k-points, spin-polarised) on 4 vCPUs (Intel Xeon), summing to 2.0 min.", "The learned potential PET-OMat, finite-difference Hessian to precondition DFT's relaxation, 2 runs (4 atoms): 8 to 9 s each on 4 vCPUs (AMD EPYC).", "VASP, SCAN relaxation (4 atoms, 250 k-points, 3 steps): 53 s on 4 vCPUs (Intel Xeon).", "VASP, SCAN relaxation (4 atoms, 13×13×13 k-mesh, 3 steps): 4.0 min on 16 vCPUs (AMD EPYC).", "VASP, SCAN single point with band energies (4 atoms, 686 k-points, bands at 78 k-points): 61 s on 4 vCPUs (Intel Xeon).", "Together these used 82 vCPU-minutes."]}}